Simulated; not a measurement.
{"fragment": "SiF3", "formula": "SiF3", "face": "tetragonal MoSi₂(110)", "about": "Part of a network of reactions for the thermal atomic layer deposition of MoSi2 on itself. The slab was cut from the crystal at rev-vdW-DF2's lattice (a = 3.215, c = 7.867 Å), and is 6.8 Å thick, with its lowest 50% of atoms held and Mo and Si outermost. In rev-vdW-DF2 its surface energy is 8% above that of the lowest face that was tried, (112), at chemical potentials midway between those of the film's equilibria with its two neighbouring solids. In rev-vdW-DF2's tests of this slab with Cl, CO and an adatom, a finer k-mesh than the energies' moved an energy of adsorption by up to 0.005 eV (0.2%), a wider cell (where the site was the same) by 0.007 eV (0.3%), and more held layers by 0.04 eV (2.1%), where the percentages are of those energies' mean size. The film is taken to be this form of the crystal, though it may grow in another, or be amorphous.", "method": "Plane-wave PAW DFT. rev-vdW-DF2 made the structures and vibrations, from starts that learned potentials proposed, and r²SCAN+rVV10, optB88-vdW and RPBE are single points on those structures. optB88-vdW is close kin to rev-vdW-DF2, so their agreement shows little, and RPBE has no dispersion, so it binds large fragments too weakly. A star marks what is adsorbed. Each fragment is alone in its cell on a clean face, where a film that grows is crowded and rough. Energies are electronic, with no zero-point energy unless they say so. The slab is Mo28Si56, with its lowest 42 atoms held, in a cell of 1.25 nm² by 22.5 Å, with a dipole correction. Its k-mesh is 2×2 shifted for structures and 3×3 for energies, which are extrapolated from a Gaussian smearing of 0.2 eV. Each energy had a search for lower electronic states. rev-vdW-DF2's also tested for a magnet, and the other methods have spin only where it found one. Free molecules and solids were relaxed in rev-vdW-DF2 too, in cells and meshes of their own, and each method has one cutoff for them and the slab. Atoms count as bonded within 1.22 times the sum of their covalent radii plus 0.1 Å, and hollows of different stacking aren't told apart. Wavenumbers are with the slab held still, so by the reduced mass the stretch of a bond to one of its atoms is too low, by up to about half where that atom is much the lighter.", "search": "The learned potential PET-MAD relaxed 112 starts, which were made by docking it at random sites. It then tried 64 changes to the lowest. Another learned potential relaxed 144 more starts. DFT relaxed 4 of the proposed structures.", "known_errors": ["Against 9 binding energies of H, O and small molecules on Ru, Rh and Ir, derived from measurements, the mean absolute error was 0.33 eV (29% of the mean size) in rev-vdW-DF2, 0.49 (43%) in r²SCAN+rVV10, 0.33 (29%) in optB88-vdW and 0.29 (25%) in RPBE. In rev-vdW-DF2, all of them were too strong. RPBE's error is mostly that of NH₃ and two alkanes, which it binds too weakly or not at all. In rev-vdW-DF2, 7 differences between them of over 0.2 eV (0.61 on average) were 25% off, and 100% had the right sign. So rev-vdW-DF2 missed our pass mark (0.2 eV and 25%, with differences under 50% off and 85% right in sign). Trends between faces are barely tested. No measured case had a halogen, a precursor or a large ligand, or was on Mo or a compound.", "A random 75 early fragments were searched again, about three times as hard and from another seed. In rev-vdW-DF2 that found a state over 0.1 eV lower (3% of a mean formation energy) in 6 of them, by at most 0.8 eV. The larger ones among them had had about 50 to 65 starts on PET-MAD, where later ones have 112."], "first_starts_that_became_something_else_on_PET-MAD": {"SiF2* + F*": 2}, "formation_energy_eV": {"reaction": "3 HF(g) + SiH4(g) → SiF3* + 3.5 H2(g)", "rev-vdW-DF2": -4.89, "r²SCAN+rVV10": -5.14, "optB88-vdW": -5.08, "RPBE": -4.05, "range": "1.09 eV, 23% of their mean size (0.25 eV without RPBE)", "signs": "agree"}, "in_rev-vdW-DF2": {"bonded": "Si to 1 Mo", "bonds_to_the_slab_Å": {"Si2–Mo(s)": [2.54]}, "own_bonds_Å": {"F1–Si2": 1.62, "Si2–F3": 1.62, "Si2–F4": 1.62}, "bader_charge_e": -0.4, "bader_charges_e": {"F1": -0.87, "Si2": 2.21, "F3": -0.87, "F4": -0.87}, "work_function_eV": {"clean": 4.45, "with_it": 5.38}, "d_band_centre_of_the_bonded_atoms_when_clean_eV": -0.11, "largest_move_of_a_slab_atom_Å": 0.03, "wavenumbers_cm-1": "17 31 32 152 154 161 291 296 416 750 816 821", "structure_Å": "F1 0.00 0.00 3.15; Si2 0.43 -1.39 2.44; F3 -0.58 -2.46 3.13; F4 1.86 -1.73 3.14; Mo(s) 0.48 -1.39 -0.09"}, "run_times": ["a search for a fragment's poses with the learned potential PET-MAD (88 atoms): 524 s on 16 vCPUs (Intel Xeon).", "relaxations with a learned potential, and not DFT (88 atoms): 20 s on one shared H100.", "rev-vdW-DF2 relaxation of a slab, 5 runs (84 to 88 atoms): 23 to 178 s each on 16 vCPUs (AMD EPYC, Intel Xeon).", "rev-vdW-DF2 single point on a slab, with a search for lower electronic states, 3 runs (84 to 88 atoms): 35 to 331 s each on 16 vCPUs (AMD EPYC, Intel Xeon).", "r²SCAN+rVV10 single point on a slab, with a search for lower electronic states, 2 runs (84 to 88 atoms): 102 to 251 s each on 16 vCPUs (AMD EPYC, Intel Xeon).", "optB88-vdW single point on a slab, with a search for lower electronic states, 2 runs (84 to 88 atoms): 63 s each on 16 vCPUs (AMD EPYC, Intel Xeon).", "RPBE single point on a slab, with a search for lower electronic states, 2 runs (84 to 88 atoms): 63 to 101 s each on 16 vCPUs (Intel Xeon).", "rev-vdW-DF2 force constants of an adsorbate by finite differences in the DFT code (88 atoms): 543 s on 16 vCPUs (Intel Xeon)."]}